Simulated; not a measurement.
{"material": "amorphous W₄₀Ni₃₀P₂₀B₁₀", "nominal_atomic_percent": {"B": 10.0, "Ni": 30.0, "P": 20.0, "W": 40.0}, "how_its_cells_were_made": "The learned potential PET-MAD-S 1.6 cooled 6 melts of about 100 atoms (starting temperature 4200 to 4500 K) at 110 to 120 K/ps, with its pressure corrected to DFT's, to 45% of their starting temperature, and then to 300 K in a few ps. VASP, in r²SCAN at one k-point, without spin, then relaxed each glass's atoms and volume at 0 K. So fast a quench leaves more disorder than a real glass has, and the composition may really crystallise or unmix.", "cell": "Number 4 of 6. One cell's values scatter about the glass's.", "atoms_in_the_cell": {"B": 10, "Ni": 30, "P": 20, "W": 40}, "structure": {"method": "A learned potential's quench, relaxed in r²SCAN by VASP.", "cubic_cell_side_angstrom": 10.904, "positions_angstrom": {"B": [[3.24, 9.21, 7.97], [7.33, 7.88, 8.65], [4.45, 10.39, 8.58], [1.93, 4.3, 6.81], [7.42, 4.09, 5.14], [7.85, 10.04, 2.99], [5.35, 8.2, 5.15], [5.68, 0.67, 5.31], [7.36, 8.95, 10.04], [6.61, 6.73, 1.59]], "Ni": [[8.72, 7.02, 2.29], [3.97, 3.33, 3.51], [10.38, 9.93, 0.56], [1.95, 3.36, 10.08], [9.29, 0.71, 5.01], [10.52, 6.39, 3.94], [9.58, 4.73, 10.41], [9.83, 4.66, 2.11], [0.5, 1.96, 8.73], [1.0, 5.71, 10.6], [3.41, 0.03, 1.29], [2.03, 3.9, 4.84], [10.79, 0.15, 7.02], [5.94, 2.7, 5.08], [3.12, 6.68, 1.57], [2.66, 2.74, 7.83], [7.25, 1.58, 9.09], [5.15, 5.8, 2.73], [7.65, 9.09, 1.19], [10.87, 2.42, 2.49], [1.9, 9.78, 3.11], [0.92, 1.22, 0.3], [2.54, 2.64, 1.52], [9.06, 0.68, 2.45], [6.88, 0.85, 3.59], [7.32, 1.09, 6.57], [4.68, 3.69, 9.04], [8.28, 10.76, 10.4], [3.41, 9.36, 10.09], [6.51, 7.83, 6.8]], "P": [[8.72, 2.62, 5.97], [4.02, 7.43, 9.33], [2.94, 1.2, 3.15], [0.43, 3.64, 0.69], [9.89, 6.47, 0.6], [8.8, 10.29, 6.92], [1.1, 8.01, 4.2], [10.18, 0.5, 9.77], [8.58, 7.25, 4.69], [0.42, 8.31, 10.39], [6.1, 2.93, 2.94], [1.92, 0.86, 7.18], [6.0, 10.45, 1.99], [0.26, 0.21, 2.23], [3.58, 5.38, 4.33], [10.82, 4.19, 4.11], [5.39, 2.01, 10.16], [10.43, 6.94, 7.43], [2.96, 4.9, 0.32], [2.71, 8.83, 1.3]], "W": [[4.53, 10.18, 3.84], [3.52, 7.76, 3.86], [0.26, 2.79, 6.24], [5.82, 5.98, 8.32], [5.13, 5.84, 0.01], [6.81, 10.04, 8.2], [7.0, 1.63, 1.04], [7.72, 6.85, 10.6], [9.24, 5.03, 5.87], [9.16, 3.09, 8.38], [5.66, 10.56, 10.48], [0.9, 0.73, 4.56], [5.02, 1.54, 7.61], [9.86, 9.18, 3.28], [0.69, 7.59, 1.8], [10.37, 8.78, 5.83], [8.46, 5.89, 8.29], [9.26, 2.35, 0.14], [8.49, 2.97, 3.5], [5.94, 5.82, 5.21], [1.29, 10.32, 9.04], [3.17, 1.09, 9.76], [7.11, 4.01, 10.05], [7.34, 4.63, 1.65], [4.21, 4.19, 6.45], [4.77, 9.85, 6.5], [9.46, 8.75, 8.77], [3.93, 7.26, 6.73], [4.82, 3.41, 1.03], [1.64, 7.69, 8.45], [7.27, 9.77, 5.15], [2.91, 5.35, 8.62], [1.5, 6.36, 5.97], [1.53, 4.99, 2.45], [6.82, 3.71, 7.32], [2.09, 9.58, 5.93], [0.32, 4.75, 8.2], [5.05, 8.32, 1.15], [6.63, 7.92, 3.42], [3.5, 1.49, 5.5]]}}, "density": {"method": "The volume that VASP's r²SCAN gave after the learned potential's quench.", "known_error": "Against 31 measured amorphous metals it was 3% high on average, and its root-mean-square error in a change was 9%.", "g_per_cm3": 12.6}, "resistivity": {"method": "Calculated by the Kubo–Greenwood formula, in r²SCAN without spin, by our plane-wave PAW DFT code, at 500 eV on a shifted 3×3×3 mesh. The formula's delta function is broadened to a half-width of 0.1 eV at 1/e of its height. The conductivity is averaged over the axes. The structure is VASP's relaxed one, with no thermal motion, so the temperature enters only by the Fermi function. Spin–orbit coupling, localisation beyond the cell, and a real sample's impurities, voids and surfaces are left out.", "known_error": "It narrowly missed our bar on 93 measured amorphous metals with under 40% of Mn, Fe and Co. It was about 10% low on average, and the root-mean-square error of the logarithm was 26% (32% among films), against 53% for one constant. By a split made afterwards, the 71 that are based on transition metals give 21% against 28%, with 83% of clearly different pairs in the right order, where our bar is 85%. All ten that measure over 300 µΩ cm came out at 0.4 to 0.7 of that. Only one of the 93 held nitrogen, and none was a boride or phosphide of an early transition metal.", "cautions": ["Some of these results are doubtful; see the notes after them."], "at_300_k_microohm_cm": 207.0, "at_other_broadenings_microohm_cm": {"0.05 eV": 230.0, "0.2 eV": 198.0, "0.4 eV": 184.0}, "notes_on_the_results": {"cautions": ["In this cell, the program found no broadening at which the conductivity is level at 300 K.", "The ten checked alloys that were calculated at over 200 µΩ cm came out at 0.5 to 1.4 of their measured values, and mostly too low."]}}, "density_of_states": {"method": "Our sums over the same levels, in r²SCAN without spin, by our plane-wave PAW DFT code, each broadened by exp(−x²/s²) with s = 0.15 eV, and counting both spins.", "known_error": "It wasn't checked against measurements. A measured Sommerfeld coefficient is larger than the bare one, by the electrons' coupling to vibrations and spins.", "at_the_fermi_level_per_ev_and_atom": 0.51}, "run_times": ["r²SCAN ground state and Kubo–Greenwood sums in our DFT code (100 atoms): 208 s on 16 vCPUs (AMD EPYC)."]}